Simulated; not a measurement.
{"formula": "Pm6TeO12", "space_group": "R-3", "property": "band gap", "method": {"name": "HSE06, without phonons or spin–orbit coupling, but for the values that name the coupling", "program": "our DFT code", "known_error": "In our tests on crystals other than halides to which it gave 4 to 6 eV, HSE06 missed 14 measured band gaps by 0.4 eV on average, nearly always too narrow, and 28 edges of absorption by as much, either way."}, "notes": ["HSE06's band edges were sought on its k-mesh, at points where the ground state's bands lie at or near their edges, and where its own levels pointed to a narrower gap. So a place that symmetry doesn't fix is usually taken from those bands, and is only rough.", "Real 4f levels can lie within the gap, and absorb light below it.", "Coordinates of k are in the reciprocal axes of the conventional cell.", "The remaining notes are on the crystal's structure and ground state.", "Pm is calculated as trivalent, with its 4f electrons held in the core, so their moment and levels are left out. Its PAW file is pslibrary's, regenerated with an added f projector that was set by agreement with VASP.", "The ground state's values with spin–orbit coupling are our DFT code's without it, plus the changes that VASP finds in r²SCAN, since our DFT code can't add it with our PAW files that hold 4f electrons in the core."], "caution": "Some of these results are doubtful; see the notes after them.", "values": {"band_gap_eV": 4.37, "gap_type": "indirect", "valence_top_at": "near k = (0.51, −0.4, 0.19)", "conduction_bottom_at": "Γ", "least_direct_gap_eV": 4.56, "least_direct_gap_at": "Γ", "band_gap_with_spin_orbit_eV": 4.37, "least_direct_gap_with_spin_orbit_eV": 4.55}, "structure": {"cell": {"a": 10.094, "c": 9.652}, "sites": [["Pm", "18f", 0.0447, 0.255, 0.645], ["Te", "3a", 0, 0, 0], ["O", "18f", 0.0357, 0.226, 0.4033], ["O", "18f", 0.0419, 0.1808, 0.8914]], "relaxed_in": "r²SCAN", "starting_structure": "a calculated one from the Open Quantum Materials Database"}, "ground_state": {"method": "r²SCAN", "program": "our DFT code", "energy_above_hull_meV_per_atom": 0, "band_gap_eV": 3.35, "band_gap_with_spin_orbit_eV": 3.35, "magnetic_order_without_4f_moments": "none"}, "notes_on_the_results": {"notes": ["Spin–orbit coupling doesn't change the gap in VASP's r²SCAN on this structure, and so is taken not to change HSE06's. That is only an estimate. The least direct gap with it is estimated in the same way. The coupling can't be added in our DFT code, since our PAW files with 4f electrons in the core are only scalar-relativistic."]}, "run_times": {"this_property": ["Our DFT code, HSE06 single point with band energies (19 atoms, 3×3×3 k-mesh, bands at 4 k-points): 64 s on 16 vCPUs (AMD EPYC)."]}}